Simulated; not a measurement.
{"formula": "HfNiSn", "space_group": "F-43m", "property": "effective masses", "method": {"name": "r²SCAN without spin–orbit coupling or phonons, as the bare bands' conductivity masses, averaged over each edge's carriers at 300 K", "program": "The DFT code and BoltzTraP2 26.3.1", "known_error": "We have no test on the edges of a gap that may lie between d levels, whose masses depend strongly on the functional."}, "notes": ["The distance to the next band is the least at one k-point, among the states within 0.1 eV of the edge.", "Spin–orbit coupling on its heavy atoms can change the masses markedly.", "Spin–orbit coupling splits a degenerate valence top, and in our tests on nine cubic crystals made the holes' density-of-states mass 1.8 times lighter.", "The remaining notes are on the crystal's structure and ground state.", "In an intermetallic compound, boride, carbide or silicide of a transition metal, the gap in r²SCAN can be too wide as well as too narrow."], "caution": "The crystal's structure or ground state is in some doubt; see the notes after the results.", "values": {"electron_mass_mₑ": 0.56, "electron_density_of_states_mass_mₑ": 1.6, "effective_density_of_conduction_states_at_300_K_per_cm3": 5.2e+19, "conduction_bottom_at": "X", "distance_to_the_next_conduction_band_eV": 1.76, "hole_mass_mₑ": 0.73, "hole_density_of_states_mass_mₑ": 2.9, "effective_density_of_valence_states_at_300_K_per_cm3": 1.2e+20, "valence_top_at": "Γ", "distance_to_the_next_valence_band_eV": 0.0}, "structure": {"cell": {"a": 6.077}, "sites": [["Hf", "4a", 0, 0, 0], ["Ni", "4c", 0.25, 0.25, 0.25], ["Sn", "4b", 0.5, 0.5, 0.5]], "relaxed_in": "r²SCAN", "starting_structure": "a calculated one from the Materials Project"}, "ground_state": {"method": "r²SCAN", "program": "dft", "energy_above_hull_meV_per_atom": 0, "magnetic_order": "none"}, "notes_on_the_results": {"notes": ["Three bands meet at the valence top.", "The remaining notes are on the crystal's structure and ground state.", "Learned potentials relaxed some other structures of this formula and put them higher, and DFT didn't calculate them, so one may still be lower."]}, "run_times": {"this_property": ["r²SCAN single point with band energies, 7 runs (3 atoms, 7×7×7 k-mesh): from 3 s (bands at 1 k-point) to 11 s (bands at 243 k-points) on 4 vCPUs (AMD EPYC), summing to 50 s.", "BoltzTraP2, band interpolation and Boltzmann transport (3 atoms, 4 bands, 648 irreducible k-points): 40 s on 4 vCPUs (AMD EPYC).", "Together these used 6.0 vCPU-minutes."]}}